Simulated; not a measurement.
{"formula": "SrPF", "space_group": "Cmcm", "property": "plasma frequency and Fermi velocity", "method": {"name": "r²SCAN", "program": "The DFT code and BoltzTraP2 26.3.1", "known_error": "In our tests on 28 metals, its plasma frequencies missed the measured ones by 13% in the median and were mostly too high, most of all in the magnets Fe and FeSn, at 1.7 and 2.6 times the measured."}, "notes": ["BoltzTraP2 interpolated the bands from 2032 irreducible k-points. The sums over the Fermi surface are at 300 K, without spin–orbit coupling. The plasma frequency is Drude's, unscreened. All electrons are taken to have one mean free path λ, which isn't calculated. Correlations that make electrons heavier are left out."], "caution": "Some of these results are doubtful; see the notes after them.", "structure": {"cell": {"a": 4.173, "b": 13.932, "c": 3.961}, "sites": [["Sr", "4c", 0, 0.1488, 0.25], ["P", "4c", 0, 0.4606, 0.25], ["F", "4c", 0, 0.7445, 0.25]], "relaxed_in": "r²SCAN", "starting_structure": "a calculated one from the Alexandria database"}, "values": {"plasma_frequency_eV": 3.75, "rms_fermi_velocity_1e5_m_per_s": 8.51, "resistivity_times_mean_free_path_1e-16_ohm_m2": 33.0, "lowest_plasma_frequency_eV": 0.13, "highest_plasma_frequency_eV": 5.98, "resistivity_times_mean_free_path_along_best_axis_1e-16_ohm_m2": 15.1, "resistivity_times_mean_free_path_along_worst_axis_1e-16_ohm_m2": null}, "ground_state": {"method": "r²SCAN", "program": "dft", "energy_above_hull_meV_per_atom": 26, "magnetic_order": "none"}, "notes_on_the_results": {"notes": ["The plasma frequency is 5.98 eV along c, 2.54 along a and 0.13 along b, with a root mean square of 3.75. On their own k-mesh, these sums have 0.14 states per eV and atom at the Fermi level.", "The resistivity times λ is 15.1 × 10⁻¹⁶ Ω m² along c, 40.5 along a and 14000 along b, with a harmonic mean of 33.0. A product of over 999 isn't given as a value, since it is only rough, and the k-mesh's noise can make it far too low.", "A plasma frequency under 0.2 eV may be mostly the k-mesh's noise."]}, "run_times": {"this_property": ["r²SCAN single point with band energies (6 atoms, 400 k-points, bands at 132 k-points): 10 s on 4 vCPUs (AMD EPYC).", "r²SCAN single point with band energies, 6 runs (6 atoms, 400 k-points): from 5 s (bands at 320 k-points) to 15 s (bands at 2,032 k-points) on 16 vCPUs (AMD EPYC), summing to 48 s.", "BoltzTraP2, band interpolation and Boltzmann transport, 4 runs (6 atoms, 2 bands): from 3 s (296 irreducible k-points) to 20 s (2,032 irreducible k-points) on 4 vCPUs (Intel Xeon), summing to 32 s.", "Together these used 16 vCPU-minutes."]}}